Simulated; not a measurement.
{"formula": "ZrAuZn", "space_group": "P-6m2", "property": "electric field gradients and quadrupole couplings", "method": {"name": "r²SCAN", "program": "dft", "known_error": "These runs use's own PAW data, which differ from the ground state's."}, "notes": ["The gradients are for atoms at rest. Vzz is the tensor's principal value of largest size. A coupling is the size of eQVzz/h, for the isotope's tabulated quadrupole moment Q (Stone, IAEA, INDC(NDS)-0833, 2021).", "Spin–orbit coupling is left out, which can move the gradients at and beside Au. In our tests it moved some heavy elements' by next to nothing, and Bi's in Bi₂Se₃ by over half."], "caution": "Some of these results are doubtful; see the notes after them.", "structure": {"cell": {"a": 4.522, "c": 2.994}, "sites": [["Zr", "1a", 0, 0, 0], ["Au", "1d", "1/3", "2/3", 0.5], ["Zn", "1f", "2/3", "1/3", 0.5]], "relaxed_in": "r²SCAN", "starting_structure": "a calculated one, made by putting other elements into a structure from the Materials Project or the Crystallography Open Database and relaxing it with the learned potential PET-OMat"}, "values": {"sites": {"Zr": {"Vzz_1e21_V_per_m2": -2.29, "asymmetry": 0.0, "isotope": "91Zr", "quadrupole_coupling_size_MHz": 9.76, "highest_NQR_line_MHz": 2.93}, "Au": {"Vzz_1e21_V_per_m2": 26.3, "asymmetry": 0.0, "Vzz_axis": "along c", "isotope": "197Au", "quadrupole_coupling_size_MHz": 347, "highest_NQR_line_MHz": 174}, "Zn": {"Vzz_1e21_V_per_m2": 7.96, "asymmetry": 0.0, "isotope": "67Zn", "quadrupole_coupling_size_MHz": 23.5, "highest_NQR_line_MHz": 7.04}}}, "ground_state": {"method": "r²SCAN", "program": "dft", "energy_above_hull_meV_per_atom": 34, "magnetic_order": "none"}, "notes_on_the_results": {"notes": ["By Löwdin's projections in the DFT code, Au's d orbitals hold 9.59 electrons, and dxy + dx²−y² − (dxz + dyz)/2 − dz² is −0.05, with z along the axis of Vzz. These counts move charge from anions to cations, so they compare only between sites with like neighbours, and to about 0.03 electron. A positive imbalance makes Vzz more positive, but uneven p orbitals, which aren't counted, often outweigh it.", "The gradient at Au is less sure than the known error says. Those of linear gold(I) were 11 to 38% too small, and those of square-planar gold(III) up to 1.9 mm/s off, most of all where the measured one is near zero.", "At Zr and Zn, a coarser mesh of k-points may change the gradient by up to a quarter, or by 0.04 × 10²¹ V/m² where it is small.", "The remaining notes are on the crystal's structure and ground state.", "The crystal lies 34 meV per atom above another structure of this formula, one from Alexandria in space group P6_3/mmc."]}, "run_times": {"this_property": ["r²SCAN single point with electric field gradients (3 atoms, 23,125 k-points): 72 s on 4 vCPUs (Intel Xeon).", "r²SCAN single point with electric field gradients on a coarser k-mesh as a check (3 atoms, 8,748 k-points): 14 s on 4 vCPUs (Intel Xeon).", "r²SCAN single point (3 atoms, 4,950 k-points): 21 s on 4 vCPUs (AMD EPYC).", "Together these used 7.1 vCPU-minutes."]}}